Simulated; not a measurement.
{"formula": "Fe4Pd7Pt", "space_group": "P-1", "property": "Bader charges", "method": {"name": "r²SCAN, with Bader's analysis of the density", "program": "our DFT code", "known_error": "In our tests on over 100 crystals, our DFT code's and VASP's mean charges of an element differed by 0.01 e in the median, and by about 0.3 e at most, in perchlorates, where our DFT code's match a calculation with all the electrons."}, "notes": ["Sites are numbered by element in the order of the structure's list, and are given only where an element's atoms differ by 0.05 e or more.", "A Bader charge is not an oxidation state: in a salt it's usually smaller, and in an alloy it also counts how the atoms share the space.", "Our own script averages the atoms' charges, and gives any maximum of the density on a bond between two like atoms of a non-metal or metalloid to those atoms.", "Electrons between the atoms, as in an electride, count as an atom's unless the density has a maximum there.", "The values leave out spin–orbit coupling.", "The remaining notes are on the crystal's structure and ground state.", "r²SCAN puts the magnetic metals Cr, Fe and Co too low in energy beside many of their compounds, so one that has been made can seem unstable, most of all where that element is among its competing phases.", "r²SCAN can give a metal moments that are too large, or that the real one lacks, and can choose the wrong order."], "values": {"mean_charges_e": {"Fe": 0.69, "Pd": -0.33, "Pt": -0.44}, "charges_of_unlike_sites_e": {"Pd1": -0.25, "Pd2": -0.41, "Pd3": -0.4, "Pd4": -0.21}, "mean_basin_volumes_Å3": {"Fe": 11.1, "Pd": 15.6, "Pt": 17.2}}, "structure": {"cell": {"a": 4.764, "b": 5.43, "c": 7.132, "alpha": 102.18, "beta": 108.3, "gamma": 89.16}, "sites": [["Fe", "2i", 0.1854, 0.9166, 0.6724], ["Fe", "2i", 0.332, 0.3439, 0.3316], ["Pd", "1a", 0, 0, 0], ["Pd", "2i", 0.1704, 0.4083, 0.6528], ["Pd", "2i", 0.319, 0.8437, 0.342], ["Pd", "2i", 0.4997, 0.2495, 0.0052], ["Pt", "1c", 0, 0.5, 0]], "relaxed_in": "r²SCAN", "starting_structure": "a calculated one from the Alexandria database"}, "ground_state": {"method": "r²SCAN", "program": "our DFT code", "energy_above_hull_meV_per_atom": 63, "magnetic_order": "ferromagnetic"}, "run_times": {"this_property": ["Our DFT code, r²SCAN single point with Bader charges (12 atoms, 540 k-points, spin-polarised): 1.8 min on 16 vCPUs (AMD EPYC)."]}}